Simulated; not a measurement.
{"formula": "Ta6NbPt", "space_group": "Amm2", "property": "orbital make-up of the electronic states", "method": {"name": "r²SCAN, with Löwdin's projections of the states", "program": "our DFT code", "known_error": "In our tests on 61 crystals, our DFT code and VASP agreed within 0.05 eV on a centre and 1 point on a share nine times in ten, but another choice of orbitals often changes a share by 10 to 60% of itself, and typically moves a centre by 0.1 eV, or by 0.3 for an early metal's d and 0.7 for a metal's p."}, "notes": ["Our DFT code projects the states on free atoms' orbitals, made orthogonal by Löwdin's method, and our own script averages over energy, so counts and shares are approximate.", "A shell's centre is the mean energy of the middle 80% of its filled states, over all its element's atoms, and its marks are the means around their 10% and 90% points. Its count includes its share of the bonds, so a formally empty shell has one too.", "Energies are from the Fermi level, and states are counted down to −12 eV, or −17 for Ta 5d and Nb 4d. A shell may have gaps between its marks, so its centre is a mean and needn't be a level. Weight in a distant band can pull a mark far out, and the centre too.", "Densities of states are of both spins, and are converged to about 5%, except beside narrow peaks and in dips. Those at the Fermi level are averaged over about 0.1 eV, so beside a steep edge they take in its tail.", "The rest of the states lies in shells that aren't named, such as most elements' outer s, or in no orbital, as between the atoms. Most metals' empty p shells aren't projected on, so their neighbours' counts and shares take in part of that weight.", "These states are calculated without spin–orbit coupling, which would split Pt 5d and Ta 5d."], "values": {"filled_shells": {"Ta 5d": {"electrons_per_atom": 4.0, "centre_eV": -1.96, "lower_mark_eV": -4.5, "upper_mark_eV": -0.4}, "Nb 4d": {"electrons_per_atom": 4.3, "centre_eV": -2.05, "lower_mark_eV": -4.7, "upper_mark_eV": -0.4}, "Pt 5d": {"electrons_per_atom": 8.7, "centre_eV": -4.48, "lower_mark_eV": -5.3, "upper_mark_eV": -2.4}}, "states_at_the_fermi_level_per_eV_per_atom": 0.81, "mean_states_per_eV_per_atom_in_ranges_from_the_fermi_level": {"−1.5 to 0 eV": 1.18, "−0.3 to 0 eV": 0.96, "0 to 0.3 eV": 0.58, "0 to 1.5 eV": 0.68}, "shares_at_the_fermi_level_percent": {"Ta 5d": 72, "Nb 4d": 11, "Pt 5d": 4, "the rest": 13}, "states_at_the_fermi_level_per_eV_per_atom_of_its_element": {"Ta 5d": 0.78, "Nb 4d": 0.69, "Pt 5d": 0.25}}, "structure": {"cell": {"a": 4.632, "b": 9.209, "c": 6.556}, "sites": [["Ta", "2a", 0, 0, 0], ["Ta", "2b", 0.5, 0, 0.2491], ["Ta", "4d", 0, 0.2479, 0.2466], ["Ta", "4e", 0.5, 0.2483, 0.9974], ["Nb", "2a", 0, 0, 0.4933], ["Pt", "2b", 0.5, 0, 0.7476]], "relaxed_in": "r²SCAN", "starting_structure": "a calculated one from the Alexandria database"}, "ground_state": {"method": "r²SCAN", "program": "our DFT code", "energy_above_hull_meV_per_atom": 65, "magnetic_order": "none"}, "notes_on_the_results": {"notes": ["Within 1.5 eV of the Fermi level the density of states, per eV and atom and averaged over about 0.1 eV, is highest (1.35) at −0.50 eV. It stays above half of that from −2.12 to +0.08 eV, which reaches beyond those 1.5 eV. Within 1.5 eV of the Fermi level it is lowest (0.41) at +1.30 eV."]}, "run_times": {"this_property": ["Our DFT code, r²SCAN single point with density of states (8 atoms, 392 k-points, 2,016-point k-mesh for the density of states): 39 s on 16 vCPUs (AMD EPYC)."]}}